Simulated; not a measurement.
{"formula": "LiSrBi", "space_group": "Pnma", "property": "infrared spectrum", "method": {"name": "r²SCAN+rVV10, from the harmonic vibrations at Γ and the Born charges, with the response to a field in r²SCAN", "program": "dft", "known_error": "In our tests of r²SCAN on 200 measured infrared and Raman lines of 41 crystals, half of the frequencies were within 1.6% and nine in ten within 7%, soft ones worst, but no intensity was compared with a measurement."}, "notes": ["By symmetry, the optical modes are 6Ag + 3B1g + 6B2g + 3B3g, seen in Raman spectra alone; 5B1u + 2B2u + 5B3u, seen in infrared spectra alone; and 3Au, seen in neither.", "Only a few kinds of bond are examined in naming a mode's motion, so it may also stretch others.", "The lines are at their harmonic, transverse frequencies. Stability away from Γ wasn't calculated. Intensities are areas, averaged over directions and for a mole of the formula as it's written. A relative one has the largest as 100, and is null where symmetry forbids the line. Brackets give the direction of the field that is absorbed. Only the main shares of the kinetic energy are given.", "The remaining notes are on the crystal's structure and ground state.", "The ground state's two gaps alone don't show whether spin–orbit coupling has inverted the bands.", "Without spin–orbit coupling, the gap in r²SCAN+rVV10 of a compound of Pb, Bi or Po can be far wider than the real one, as it is in PbTe and Bi₂Te₃.", "With spin–orbit coupling a gap in r²SCAN+rVV10 is usually too narrow, unless the bands are inverted, so it needn't be nearer the real one than the gap without."], "caution": "Some of these results are doubtful; see the notes after them.", "structure": {"cell": {"a": 8.148, "b": 4.894, "c": 8.594}, "sites": [["Li", "4c", 0.1589, 0.25, 0.0753], ["Sr", "4c", 0.0038, 0.25, 0.7077], ["Bi", "4c", 0.276, 0.25, 0.4062]], "relaxed_in": "r²SCAN+rVV10", "starting_structure": "a calculated one from the Materials Project"}, "values": {"infrared_active_lines": 12, "strongest_line_cm-1": 100, "its_intensity_km_per_mol": 125, "total_intensity_km_per_mol": 633, "highest_polar_longitudinal_frequency_cm-1": 331, "lines": [{"frequency_cm-1": 51, "symmetry": "Ag", "relative_intensity": null, "raman_active": true, "kinetic_energy": "Bi 79%, Sr 18%"}, {"frequency_cm-1": 62, "symmetry": "Ag", "relative_intensity": null, "raman_active": true, "kinetic_energy": "Bi 86%"}, {"frequency_cm-1": 64, "symmetry": "B1u (∥ c)", "relative_intensity": 6, "raman_active": false, "kinetic_energy": "Bi 94%"}, {"frequency_cm-1": 64, "symmetry": "B1g", "relative_intensity": null, "raman_active": true, "kinetic_energy": "Bi 84%, Sr 16%"}, {"frequency_cm-1": 66, "symmetry": "B3g", "relative_intensity": null, "raman_active": true, "kinetic_energy": "Bi 97%"}, {"frequency_cm-1": 67, "symmetry": "Au", "relative_intensity": null, "raman_active": false, "kinetic_energy": "Bi 97%"}, {"frequency_cm-1": 71, "symmetry": "B2g", "relative_intensity": null, "raman_active": true, "kinetic_energy": "Bi 93%"}, {"frequency_cm-1": 74, "symmetry": "B3u (∥ a)", "relative_intensity": 2, "raman_active": false, "kinetic_energy": "Bi 69%, Sr 30%"}, {"frequency_cm-1": 78, "symmetry": "B2g", "relative_intensity": null, "raman_active": true, "kinetic_energy": "Bi 97%"}, {"frequency_cm-1": 87, "symmetry": "B3u (∥ a)", "relative_intensity": 1, "raman_active": false, "kinetic_energy": "Sr 73%, Bi 26%"}, {"frequency_cm-1": 88, "symmetry": "Ag", "relative_intensity": null, "raman_active": true, "kinetic_energy": "Sr 89%"}, {"frequency_cm-1": 90, "symmetry": "Au", "relative_intensity": null, "raman_active": false, "kinetic_energy": "Sr 98%"}, {"frequency_cm-1": 95, "symmetry": "B3g", "relative_intensity": null, "raman_active": true, "kinetic_energy": "Sr 97%"}, {"frequency_cm-1": 98, "symmetry": "B1u (∥ c)", "relative_intensity": 83, "raman_active": false, "kinetic_energy": "Sr 65%, Bi 34%"}, {"frequency_cm-1": 98, "symmetry": "B1g", "relative_intensity": null, "raman_active": true, "kinetic_energy": "Sr 83%"}, {"frequency_cm-1": 100, "symmetry": "Ag", "relative_intensity": null, "raman_active": true, "kinetic_energy": "Sr 70%, Bi 24%"}, {"frequency_cm-1": 100, "symmetry": "B3u (∥ a)", "relative_intensity": 100, "raman_active": false, "kinetic_energy": "Sr 63%, Bi 35%"}, {"frequency_cm-1": 106, "symmetry": "B2u (∥ b)", "relative_intensity": 86, "raman_active": false, "kinetic_energy": "Sr 70%, Bi 30%"}, {"frequency_cm-1": 113, "symmetry": "B2g", "relative_intensity": null, "raman_active": true, "kinetic_energy": "Sr 95%"}, {"frequency_cm-1": 119, "symmetry": "B2g", "relative_intensity": null, "raman_active": true, "kinetic_energy": "Sr 90%"}, {"frequency_cm-1": 135, "symmetry": "B1u (∥ c)", "relative_intensity": 0, "raman_active": false, "kinetic_energy": "Sr 90%"}, {"frequency_cm-1": 211, "symmetry": "B2g", "relative_intensity": null, "raman_active": true, "kinetic_energy": "Li 96%", "motion": "stretches Li–Bi"}, {"frequency_cm-1": 213, "symmetry": "B3u (∥ a)", "relative_intensity": 65, "raman_active": false, "kinetic_energy": "Li 96%", "motion": "stretches Li–Bi"}, {"frequency_cm-1": 220, "symmetry": "Ag", "relative_intensity": null, "raman_active": true, "kinetic_energy": "Li 92%", "motion": "stretches Li–Bi"}, {"frequency_cm-1": 234, "symmetry": "B1u (∥ c)", "relative_intensity": 8, "raman_active": false, "kinetic_energy": "Li 91%", "motion": "stretches Li–Bi"}, {"frequency_cm-1": 310, "symmetry": "Ag", "relative_intensity": null, "raman_active": true, "kinetic_energy": "Li 99%", "motion": "stretches Li–Bi"}, {"frequency_cm-1": 316, "symmetry": "B1g", "relative_intensity": null, "raman_active": true, "kinetic_energy": "Li 97%", "motion": "stretches Li–Bi"}, {"frequency_cm-1": 316, "symmetry": "Au", "relative_intensity": null, "raman_active": false, "kinetic_energy": "Li 98%", "motion": "stretches Li–Bi"}, {"frequency_cm-1": 317, "symmetry": "B1u (∥ c)", "relative_intensity": 71, "raman_active": false, "kinetic_energy": "Li 97%", "motion": "stretches Li–Bi"}, {"frequency_cm-1": 320, "symmetry": "B3g", "relative_intensity": null, "raman_active": true, "kinetic_energy": "Li 98%", "motion": "stretches Li–Bi"}, {"frequency_cm-1": 321, "symmetry": "B2u (∥ b)", "relative_intensity": 84, "raman_active": false, "kinetic_energy": "Li 98%", "motion": "stretches Li–Bi"}, {"frequency_cm-1": 322, "symmetry": "B3u (∥ a)", "relative_intensity": 0, "raman_active": false, "kinetic_energy": "Li 99%", "motion": "stretches Li–Bi"}, {"frequency_cm-1": 325, "symmetry": "B2g", "relative_intensity": null, "raman_active": true, "kinetic_energy": "Li 97%", "motion": "stretches Li–Bi"}]}, "ground_state": {"method": "r²SCAN+rVV10", "program": "dft", "energy_above_hull_meV_per_atom": 0, "magnetic_order": "none"}, "notes_on_the_results": {"notes": ["The second strongest line, at 106 cm⁻¹, is 86% as strong as the strongest, so a small error could make them change places.", "The Born charges, as means over directions and each element's atoms, are 0.87 for Li, 2.29 for Sr and −3.16 for Bi.", "Spin–orbit coupling more than halves the gap in r²SCAN+rVV10, so these values, which leave it out, may be far off.", "The remaining notes are on the crystal's structure and ground state.", "Only estimates put some other structures of this formula higher, so one may still be lower. They rest partly on a stored DFT result in the DFT code's r²SCAN, shifted by a fit to the scale of the DFT code's r²SCAN+rVV10, and partly on a structure that a learned potential relaxed, and DFT didn't."]}, "run_times": {"this_property": ["r²SCAN+rVV10 finite-difference Γ-point phonons with their ground state (12 atoms, 72 k-points): 72 s on 16 vCPUs (AMD EPYC).", "r²SCAN DFPT permittivity and Born charges with their ground state (12 atoms, 72 k-points, 270-point k-mesh for the density and further k-points of its own for the field's response): 76 s on 16 vCPUs (AMD EPYC).", "Together these used 39 vCPU-minutes."]}}